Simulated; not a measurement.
{"formula": "TlBa2(OH)7", "space_group": "C2/c", "property": "Seebeck coefficient against doping and temperature", "of": {"carriers": "electrons"}, "method": {"name": "Boltzmann equation at a constant relaxation time, on HSE06's bands with spin–orbit coupling, as our own script fitted them to its levels and r²SCAN's", "program": "The DFT code and BoltzTraP2 26.3.1", "known_error": "In our only tests with gaps over 1 eV in r²SCAN, on three oxides and TiCoSb, whose gaps reach 2.2 eV, it fell short of all 14 measured coefficients, typically by a third. Our checks add no k-points between the lines that a note describes, so a value can occasionally be off by several times what they show, above all where many bands cross near an edge, as in a supercell."}, "notes": ["Each mass is that of one parabolic band with as many electrons and the same conductivity or Seebeck coefficient.", "The values without an axis are for grains of all orientations side by side. In so low a symmetry the axes are the conductivity's principal ones, which are found anew at each doping and temperature.", "While one sign of carrier conducts, the coefficient depends on how the relaxation time changes with energy, and not on its length. The second set of values has scattering in proportion to the density of states, which in doped crystals missed measurements by more, nearly always falling short, and sometimes had the wrong sign.", "The highest power factor is sought among the dopings of 10¹⁷ to 10²¹ per cm³ that give the coefficient the carriers' own sign, and leave the Fermi level within 0.5 eV of the gap.", "Doping only moves the Fermi level in the static crystal's bands, which is crude at 10²¹ per cm³. Phonon drag and polarons are left out, and whether the crystal can be so doped or so heated isn't calculated.", "The remaining notes are on the crystal's structure and ground state.", "The gap in r²SCAN is typically 20 to 30% too narrow, by our tests."], "caution": "Some of these results are doubtful; see the notes after them.", "structure": {"cell": {"a": 11.915, "b": 6.512, "c": 10.591, "beta": 98.65}, "sites": [["Tl", "4c", 0.25, 0.25, 0], ["Ba", "8f", 0.1197, 0.1885, 0.6327], ["O", "4e", 0, 0.5099, 0.25], ["O", "8f", 0.0972, 0.051, 0.8986], ["O", "8f", 0.1678, 0.4539, 0.4575], ["O", "8f", 0.1894, 0.2081, 0.196], ["H", "4e", 0, 0.362, 0.25], ["H", "8f", 0.1073, 0.4834, 0.3855], ["H", "8f", 0.1322, 0.0603, 0.3577], ["H", "8f", 0.1385, 0.3222, 0.2023]], "relaxed_in": "r²SCAN", "starting_structure": "a calculated one from the Materials Project"}, "values": {"net_doping_per_cm3": [1e+18, 1e+19, 1e+20, 1e+21], "seebeck_coefficient_microvolt_per_K": {"300 K": [-408, -217, -71, null], "600 K": [-499, -304, -129, null], "900 K": [-553, -356, -172, null]}, "seebeck_coefficient_with_scattering_by_density_of_states_microvolt_per_K": {"300 K": [-362, -175, -44, null], "600 K": [-450, -255, -88, null], "900 K": [-500, -304, -123, null]}, "seebeck_coefficient_by_axis_microvolt_per_K": {"best conducting": {"300 K": [-409, -218, -72, null], "600 K": [-500, -304, -130, null], "900 K": [-554, -357, -172, null]}, "second": {"300 K": [-409, -218, -72, null], "600 K": [-500, -304, -129, null], "900 K": [-554, -357, -173, null]}, "third": {"300 K": [-408, -217, -70, null], "600 K": [-498, -302, -127, null], "900 K": [-551, -354, -169, null]}}, "conductivity_over_relaxation_time_1e18_per_ohm_m_s": {"300 K": [0.053, 0.53, 5.0, null], "600 K": [0.051, 0.51, 4.8, null], "900 K": [0.049, 0.48, 4.6, null]}, "conductivity_over_relaxation_time_by_axis_1e18_per_ohm_m_s": {"best conducting": {"300 K": [0.058, 0.57, 5.4, null], "600 K": [0.055, 0.55, 5.3, null], "900 K": [0.053, 0.53, 5.1, null]}, "second": {"300 K": [0.056, 0.55, 5.2, null], "600 K": [0.053, 0.53, 5.1, null], "900 K": [0.051, 0.51, 4.9, null]}, "third": {"300 K": [0.046, 0.46, 4.3, null], "600 K": [0.044, 0.44, 4.1, null], "900 K": [0.042, 0.41, 3.9, null]}}, "fermi_level_above_the_conduction_band_bottom_eV": {"300 K": [-0.06, 0.01, 0.14, null], "600 K": [-0.17, -0.05, 0.13, null], "900 K": [-0.31, -0.12, 0.1, null]}, "conductivity_mass_in_electron_masses": {"300 K": [0.53, 0.53, 0.57, null], "600 K": [0.55, 0.56, 0.58, null], "900 K": [0.58, 0.58, 0.61, null]}, "seebeck_mass_in_electron_masses": {"300 K": [0.52, 0.52, 0.53, null], "600 K": [0.52, 0.52, 0.53, null], "900 K": [0.53, 0.53, 0.54, null]}, "highest_power_factor_over_relaxation_time_1e10_W_per_m_K2_s": {"300 K": 2.9, "600 K": 8.0, "900 K": 14}, "doping_at_that_power_factor_per_cm3": {"300 K": 3e+19, "600 K": 9e+19, "900 K": 2e+20}, "seebeck_coefficient_at_that_power_factor_microvolt_per_K": {"300 K": -134, "600 K": -139, "900 K": -142}, "gap_of_these_bands_eV": 4.1}, "ground_state": {"method": "r²SCAN", "program": "dft", "energy_above_hull_meV_per_atom": 0, "magnetic_order": "none"}, "notes_on_the_results": {"notes": ["The bands are r²SCAN's, corrected by a fit to HSE06's own levels at 36 k-points. Near the edges the fit misses a point that is left out of it by about 2 meV, on average.", "The bands have a gap of 4.10 eV, against a gap of 3.08 eV in r²SCAN with spin–orbit coupling.", "Within 0.3 eV of their bottom, the conduction bands have minima at Γ (one valley).", "The sums count the calculated bands' states within 1.2 eV of the band edges, with BoltzTraP2's limit on the Fermi function's argument (fd._FD_XMAX) set to 60. For the second set, our script finds the mean squared velocity at each energy in bins of 0.005 meV, on up to eight randomly shifted k-meshes.", "BoltzTraP2 interpolated the bands from 318 k-points that symmetry leaves distinct, and misses further points near the edges by about 1 meV. The crystal's lattice planes lie up to 10.5 Å apart, so each k-point near a band edge was put on a line of 12 across the zone, at right angles to those planes. As a check, the sums were repeated with lines of half as many, and with a Fourier series that is smoother from one line to the next, each time with other random shifts. That changes the given tables of Seebeck coefficients and conductivities by 5% or less, with a coefficient's size taken as at least 86 μV/K and at most 500.", "A null Seebeck coefficient at one doping is where the Fermi level would lie over 0.5 eV beyond the gap, which wasn't calculated."]}, "run_times": {"this_property": ["r²SCAN+SOC single point with band energies, 4 runs (34 atoms, 24 k-points): from 17 s (bands at 14 k-points) to 2.0 min (bands at 83 k-points) on 16 vCPUs, summing to 3.9 min.", "Gaussian-process model of a hybrid's correction to the bands, 3 runs: 1 to 2 s each on 4 vCPUs (AMD EPYC), summing to 5 s.", "HSE06+SOC single point with band energies, 4 runs (34 atoms, 15 k-points, light settings): from 59 s (bands at 6 k-points) to 3.7 min (bands at 9 k-points) on 32 vCPUs, summing to 10 min.", "r²SCAN+SOC single point with band energies, 3 runs (34 atoms, 24 k-points): from 1.9 min (bands at 77 k-points) to 2.9 min (bands at 76 k-points) on 16 vCPUs (Intel Xeon), summing to 7.7 min.", "BoltzTraP2, band interpolation and Boltzmann transport, 3 runs (34 atoms, 18 bands): from 28 s (201 irreducible k-points) to 30 s (318 irreducible k-points) on 4 vCPUs (AMD EPYC), summing to 88 s.", "BoltzTraP2, band interpolation and search for valleys (34 atoms, 18 bands, 95 irreducible k-points): 3 s on 4 vCPUs (AMD EPYC).", "Together these used 8.7 vCPU-hours."]}}